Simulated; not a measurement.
{"formula": "Tl2Ni3S4", "space_group": "Fmmm", "property": "relaxed structure and formation energy", "method": {"name": "r²SCAN", "program": "our DFT code", "known_error": "On compounds other than oxides and halides in our tests, it missed measured formation enthalpies by 0.06 eV per atom and volumes by 1.6% on average. Its competing phases and elements may have used any of our builds. Put on one zero, their energies agreed within 0.13 meV per atom in nine of ten, but about one magnetic run in fifty ended in another state."}, "notes": ["A learned potential took the relaxation's first steps, and DFT finished it. No distortion of lower symmetry was looked for, except any that an order of spins or orbitals brings, so the crystal may be unstable against one.", "The values with spin–orbit coupling rest on a further run, with no atom moved. All the others leave it out. In our tests on six compounds, our DFT code and VASP differed by 0.01 eV per atom on average in the coupling's effect on the formation energy.", "The hull is built from a list of measured and predicted phases of these elements, in the same method. Most of those were relaxed by a learned potential and then loosely by DFT, which in a few left the potential's cell as it was.", "In our tests the cohesive energies of 22 transition metals missed by 0.4 eV per atom on average, and a compound carries its elements' errors in proportion.", "Without spin–orbit coupling, which lowers free atoms of Tl, Pb, Bi and Po, the cohesive energy is too high.", "A label such as Ni1 counts that element's sites, in the structure's order.", "Our list of phases has no other structure of this formula, so none was compared."], "caution": "Some of these results are doubtful; see the notes after them.", "values": {"formation_energy_eV_per_atom": -0.485, "energy_above_hull_meV_per_atom": 0, "cohesive_energy_eV_per_atom": 3.81, "band_gap_eV": 0.59, "gap_is_direct": false, "least_direct_gap_eV": 0.72, "density_g_per_cm3": 6.33, "volume_Å3_per_atom": 20.77, "magnetic_order": "none", "formation_energy_with_spin_orbit_eV_per_atom": -0.451, "band_gap_with_spin_orbit_eV": 0.53, "least_direct_gap_with_spin_orbit_eV": 0.66, "dimensions_of_bonding": 3, "is_polar": false, "nearest_neighbours_Å": {"Ni–S": 2.2, "Tl–S": 3.37}, "neighbours": {"Tl": "8 S (2 at 3.37, 4 at 3.38 and 2 at 3.48 Å) and 6 Ni (4 at 3.49 and 2 at 3.50 Å)", "Ni1": "4 S at 2.20 Å, 4 Ni at 2.89 Å and 4 Tl at 3.50 Å", "Ni2": "4 S at 2.20 Å, 4 Ni (2 at 2.89 and 2 at 2.90 Å) and 4 Tl at 3.49 Å", "S": "3 Ni at 2.20 Å and 4 Tl (1 at 3.37, 2 at 3.38 and 1 at 3.48 Å)"}, "shortest_distances_of_other_pairs_Å": {"Tl–Tl": 3.84}, "lowest_mixture_of_other_formulas": [{"formula": "NiS", "space_group": "P6_3/mmc", "share_of_atoms": 0.667, "formation_energy_eV_per_atom": -0.486}, {"formula": "Tl2S", "space_group": "P3", "share_of_atoms": 0.333, "formation_energy_eV_per_atom": -0.436, "structure_is_from": "the Materials Project"}], "energy_above_that_mixture_meV_per_atom": -15}, "structure": {"cell": {"a": 5.798, "b": 9.986, "c": 12.916}, "sites": [["Tl", "8i", 0, 0, 0.3477], ["Ni", "4a", 0, 0, 0], ["Ni", "8e", 0.25, 0.25, 0], ["S", "16m", 0, 0.1666, 0.1112]], "relaxed_in": "r²SCAN", "before_relaxation": {"source": "a calculated one, made by putting other elements into a structure from the Materials Project or the Crystallography Open Database and relaxing it with the learned potential PET-OMat", "space_group": "Fmmm", "cell": {"a": 5.809, "b": 10.031, "c": 13.127}, "sites": [["Tl", "8i", 0, 0, 0.3494], ["Ni", "4a", 0, 0, 0], ["Ni", "8e", 0.25, 0.25, 0], ["S", "16m", 0, 0.1664, 0.11]]}}, "notes_on_the_results": {"notes": ["With a gap as narrow as this crystal's, r²SCAN can put the wrong valley lowest, as it does in Ge.", "Through its 8 S, Tl shares faces with 2 Tl, edges with 8 Tl and 7 Ni, and corners with 10 Ni. Through its 4 S, Ni1 shares edges with 6 Tl and 4 Ni, and corners with 4 Tl. Through its 4 S, Ni2 shares edges with 4 Tl and 4 Ni, and corners with 8 Tl.", "The formation energy is relative to hcp Tl, ferromagnetic fcc Ni and orthorhombic S₈.", "The relaxed crystal is itself among the listed phases, one from OQMD.", "No lower state came from starting with parallel spins.", "The band gap is indirect, from a point near k = (0.67, 0, 0) to Γ. The least direct gap lies at a point near k = (0.34, 1, 0.39). Here k is in the reciprocal axes of the conventional cell.", "Without spin–orbit coupling, a narrow gap in r²SCAN of a compound of Sb, Te, Hg or Tl can be too wide as well as too narrow."]}, "run_times": {"relaxation_and_ground_state": ["Our DFT code, r²SCAN single point, 5 runs (9 atoms): from 10 s (63 k-points) to 19 s (256 k-points) on 4 vCPUs (Intel Xeon), summing to 66 s.", "Our DFT code, r²SCAN relaxation (9 atoms, 5×5×5 k-mesh, 6 steps): 32 s on 4 vCPUs (Intel Xeon).", "Our DFT code, r²SCAN relaxation (9 atoms, 245 k-points, 2 steps): 5 s on 16 vCPUs (AMD EPYC).", "Our DFT code, r²SCAN single point with band energies (9 atoms, 135 k-points, bands at 115 k-points): 11 s on 16 vCPUs (Intel Xeon).", "Our DFT code, r²SCAN single point with band energies (9 atoms, 135 k-points, bands at 21 k-points): 15 s on 4 vCPUs (Intel Xeon).", "Our DFT code, r²SCAN+SOC single point with band energies (9 atoms, 63 k-points, bands at 12 k-points): 6 s on 16 vCPUs (AMD EPYC).", "Together these used 13 vCPU-minutes."]}}